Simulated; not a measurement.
{"property": "formation energy and charge levels of a defect in a 2D semiconductor or insulator", "host": "monolayer MoS₂ (2H)", "formula": "MoS2", "defect": "Nb on a site of Mo beside a vacancy on a site of S", "symbol": "Nb_Mo–v_S", "series": ["Atoms on a site of Mo, beside a vacancy on a site of S, in monolayer MoS₂, with what is put in changing", "Monolayers with Nb on the site of a cation beside a vacancy on the site of an anion, with the host changing"], "method": "Plane-wave PAW DFT in our DFT code, on a free-standing monolayer that repeats only in its plane, with no symmetry and no vibrations. r²SCAN+rVV10 made 65 rough relaxations in a cell of 48 sites at one k-point, from different sites, remade bonds, random moves and net spins, and from the lowest neutral shapes among 120 relaxations in the learned potential PET-MAD and in another. r²SCAN+rVV10 relaxed the lowest few at each charge in the main cell of 108 sites at Γ, and HSE06, which has no dispersion here, relaxed the lowest few of those, and each charge's shape at the next. r²SCAN+rVV10 also tried HSE06's lowest. rev-vdW-DF2 relaxed only r²SCAN+rVV10's lowest, or failing that HSE06's. Each of these three functionals has its own lattice, which is held. Forces were brought under 0.025 eV/Å. The charges from −2 to +2 were tried. The screened hybrid is a single point on HSE06's structure. It is r²SCAN with a share of exact exchange that follows the sheet's calculated screening, from 6% at short range to 100% at long range. Spin–orbit coupling is only in the values that name it, which are single points with any moment along the normal. Each listed charge's lowest state in the main cell was tested by our DFT code's search for lower electronic states. A charged cell is corrected to a lone defect by our own form of the dielectric-slab correction (after Komsa and others, Phys. Rev. X 4, 031044), with r²SCAN+rVV10's static polarisabilities and the far atoms' potentials.", "lab_check_and_known_error": "This kind missed its lab check for levels, sites and ionisation energies, and passed it for the type of doping. The levels were measured by tunnelling in Mo and W dichalcogenides on substrates, while these sheets are free, and are themselves uncertain by 0.1 to 0.35 eV. With spin–orbit shifts added, HSE06's one-electron levels missed 21 measured depths by 0.30 eV on average (14% of the gap, against a mark of 10%), mostly by being shallower, and ordered 87% of clearly different pairs rightly. Its charge transition levels missed 12 by 0.29 eV (15%), the screened hybrid's by 0.27 (14%), and both ordered only 55% rightly. HSE06 had the measured type of doping in 24 of 26 cases, and the site, shape or spin in 10 of 14, some of them measured on thicker crystals, and two hosts' ionisation energies missed by 3% on average. Before doubtful measurements were set aside those were 25 of 29, 10 of 15 and, for three hosts, 6%. No formation energy was checked against a measurement. In r²SCAN+rVV10, and mostly in Mo and W dichalcogenides, a cell about twice as large moved formation energies and levels by 0.02 eV on average (under 1% of the mean energy or gap), though a shallow carrier's can move by 0.2. In that functional VASP repeated 49 formation energies to 0.02 eV on average (0.7% of their mean size), and 99 levels to under 0.01 eV (0.3% of the gap). In 59 cases from across this kind, a search with three times the starts found an HSE06 state that was over 0.1 eV lower (4% of a typical gap) at 10 of 195 charges, by up to 0.85 eV, though at none in a Mo or W dichalcogenide.", "definitions": "A defect counts as named while its guests stay near their sites and no other atom leaves its own by most of a bond. Other defects of the same atoms, such as swaps, weren't searched in full. Charge transition levels are thermodynamic, between the lowest shapes and spins found at each charge, and include the weakly screened energy of charging a sheet in vacuum. Of the band gaps, only the screened hybrid's and G₀W₀'s have that energy too, so a level just beyond another method's edge (a negative depth) can be inside a free sheet's gap. The screened hybrid's depths can be a few tenths of an eV too large, as its gap is mostly wider than G₀W₀'s and lacks spin–orbit coupling. A substrate or a dielectric would narrow the gap, and make donors and acceptors shallower. A carrier spreads over the cell if its mean weight on the outer half of the atoms is over 60% of that on all. A charge that is only such a carrier isn't counted, and a method that doesn't hold a charge has no value for its levels. A defect that is positive at mid-gap acts as a donor, and one that is negative as an acceptor, while a neutral one may still be a deep trap. There two charges are given where a level lies within 0.1 eV, and a neutral defect's spread carrier counts as given up. The screening length is 2π times the in-plane polarisability. One-electron levels are Kohn–Sham eigenvalues above that method's valence band, aligned by the far atoms with no charge correction. They're among the ten bands on either side of the last filled one, less those that spread over the cell. Without spin or spin–orbit coupling each holds two electrons. HSE06's solid reservoirs have r²SCAN+rVV10's cells, which are scaled to its own minimum unless they hold layers, chains or molecules. In a limit that is rich in one of the host's elements, the monolayer sets the other's, and no further compound is considered. A method in which the monolayer is unstable against its elements has no such limits. Heights count from the bent sheet, and nearest atoms are in Å from the defect's middle, with z along the normal. Moments are Hirshfeld's. A small v is a vacancy.", "notes": ["Nb_Mo–v_S(+1) has another spin within 0.05 eV in HSE06, so its spin is undecided.", "At the charge +2, HSE06 didn't hold a further hole at the defect.", "In HSE06 the level to the charge -2 lies well inside the conduction band, and isn't listed.", "In the screened hybrid the charge +1 is stable over less than 0.15 eV, which is within the method's error."], "host_values": {"lattice_constants_Å": {"HSE06": [3.15], "r²SCAN+rVV10": [3.172], "rev-vdW-DF2": [3.17]}, "bonds_in_HSE06_Å": {"Mo–S": [2.39]}, "band_gap_eV": {"HSE06": 2.22, "screened hybrid": 2.75, "r²SCAN+rVV10": 1.77, "rev-vdW-DF2": 1.73, "r²SCAN+rVV10 with spin–orbit coupling": 1.73, "G₀W₀ from r²SCAN, on HSE06's structure": 2.49}, "valence_band_from_the_vacuum_eV": {"HSE06": -6.38, "screened hybrid": -6.66, "r²SCAN+rVV10": -6.16, "rev-vdW-DF2": -6.16, "r²SCAN+rVV10 with spin–orbit coupling": -6.12}, "static_screening_length_in_r²SCAN+rVV10_Å": 42.2, "formation_energy_eV_per_formula_unit": {"HSE06": -2.92, "r²SCAN+rVV10": -2.78, "rev-vdW-DF2": -2.68}}, "formation_energy_when_neutral_eV": {"from bcc Nb, bcc Mo and α-S": {"HSE06": 2.28, "r²SCAN+rVV10": 2.38, "rev-vdW-DF2": 2.47}, "on the two limits": "They are lower bounds, since a guest's own compounds with the host's elements may form first, which can raise them by several eV.", "Mo-rich, with Nb from bcc Nb": {"HSE06": 0.82, "r²SCAN+rVV10": 1.0, "rev-vdW-DF2": 1.13}, "S-rich, with Nb from bcc Nb": {"HSE06": -0.64, "r²SCAN+rVV10": -0.39, "rev-vdW-DF2": -0.21}}, "energy_to_part_it_into_its_two_neutral_defects_eV": {"HSE06": 0.3, "r²SCAN+rVV10": 0.19, "rev-vdW-DF2": 0.15}, "charge_with_the_Fermi_level_at_mid_gap": {"HSE06": "-1", "screened hybrid": "-1", "r²SCAN+rVV10": "-1", "rev-vdW-DF2": "-1"}, "charges_stable_within_the_gap": {"HSE06": [0, -1], "screened hybrid": [1, 0, -1]}, "charge_transition_levels": [{"transition": "(+1/0)", "from_the_vacuum_eV": {"HSE06": -6.57, "screened hybrid": -6.54, "r²SCAN+rVV10": -6.43, "r²SCAN+rVV10 with spin–orbit coupling": -6.42}, "above_the_valence_band_eV": {"HSE06": -0.19, "screened hybrid": 0.12, "r²SCAN+rVV10": -0.27, "r²SCAN+rVV10 with spin–orbit coupling": -0.3}, "below_the_conduction_band_eV": {"HSE06": 2.41, "screened hybrid": 2.64, "r²SCAN+rVV10": 2.04, "r²SCAN+rVV10 with spin–orbit coupling": 2.03}}, {"transition": "(0/-1)", "from_the_vacuum_eV": {"HSE06": -5.51, "screened hybrid": -5.53, "r²SCAN+rVV10": -5.5, "rev-vdW-DF2": -5.59, "r²SCAN+rVV10 with spin–orbit coupling": -5.5}, "above_the_valence_band_eV": {"HSE06": 0.87, "screened hybrid": 1.13, "r²SCAN+rVV10": 0.66, "rev-vdW-DF2": 0.57, "r²SCAN+rVV10 with spin–orbit coupling": 0.63}, "below_the_conduction_band_eV": {"HSE06": 1.36, "screened hybrid": 1.62, "r²SCAN+rVV10": 1.11, "rev-vdW-DF2": 1.16, "r²SCAN+rVV10 with spin–orbit coupling": 1.1}}], "agreement_of_the_methods": "HSE06, r²SCAN+rVV10 and rev-vdW-DF2 agree on the sign of the formation energy from the elements, and span 0.19 eV, or 8% of the largest. HSE06, screened hybrid, r²SCAN+rVV10 and rev-vdW-DF2 agree on its charge at mid-gap. From the vacuum, the 3 functionals' (+1/0) levels span 0.14 eV, or 6% of HSE06's gap. From the vacuum, the 4 functionals' (0/-1) levels span 0.09 eV, or 4% of HSE06's gap.", "states": [{"charge": 1, "method": "HSE06", "net_spin_μB": 2, "structure": "One Nb lies 0.05 Å along the normal from a site of Mo, with 5 S at 2.38, 2.41 (×2) and 2.43 (×2) Å and 6 Mo at 3.15 (×4) and 3.23 (×2) Å. A site of S is empty, and around it Mo–Mo is 3.19 Å, against 3.15 Å in the perfect sheet. The two sites are 2.39 Å apart.", "largest_moments_μB": ["Nb 0.34", "Mo 0.30", "Mo 0.30", "Mo 0.27", "Mo 0.27", "S 0.09"], "Bader_charges_e": ["Nb +1.62"], "one_electron_levels_in_the_gap_eV": {"HSE06": ["1.43: up, empty, 67% on Mo, 29% on S", "1.89: up, empty, 40% on Mo, 31% on S, 29% on Nb", "0.40: down, empty, 51% on Mo, 36% on S, 13% on Nb", "0.76: down, empty, 55% on Mo, 31% on S, 14% on Nb", "1.88: down, empty, 68% on Mo, 28% on S", "2.15: down, empty, 49% on Mo, 30% on S, 21% on Nb"], "r²SCAN+rVV10 with spin–orbit coupling": ["0.06: empty", "0.34: empty", "0.99: empty", "1.32: empty", "1.45: empty", "1.62: empty"]}, "charge_correction_eV": 0.75, "nearest_atoms": ["Nb 0.00 -0.89 -0.10", "S -1.58 -1.81 1.49", "S 1.58 -1.81 1.50", "S 0.00 0.96 -1.60", "S 1.60 -1.88 -1.61", "S -1.59 -1.88 -1.61", "Mo 1.60 1.83 -0.10", "Mo -1.60 1.83 -0.10", "S 3.09 0.90 1.49", "S -3.10 0.90 1.49", "S -1.55 3.57 1.50", "S 1.55 3.58 1.50", "Mo 3.14 -0.90 -0.05", "Mo -3.14 -0.90 -0.06", "Mo 1.62 -3.68 -0.02", "Mo -1.62 -3.68 -0.02"], "next_states_found": [{"higher_by_eV": {"HSE06": 0.01}, "net_spin_μB": 0, "structure": "One Nb lies on a site of Mo, with 5 S at 2.39 and 2.42 (×4) Å and 6 Mo at 3.15 (×4) and 3.23 (×2) Å. A site of S is empty, and around it Mo–Mo is 3.18 Å, against 3.15 Å in the perfect sheet. The two sites are 2.39 Å apart. Its moments are opposed (a broken-symmetry state), so this isn't a true gap between multiplets."}, {"higher_by_eV": {"HSE06": 0.14}, "net_spin_μB": 0, "structure": "One Nb lies 0.08 Å along the normal and 0.15 Å sideways from a site of Mo, with 5 S at 2.34 and 2.40 (×4) Å and 6 Mo at 3.07 (×2), 3.15 (×2) and 3.39 (×2) Å. A site of S is empty, and around it Mo–Mo is 3.35 Å, against 3.15 Å in the perfect sheet. The two sites are 2.39 Å apart."}]}, {"charge": 0, "method": "HSE06", "net_spin_μB": 1, "structure": "One Nb lies on a site of Mo, with 5 S at 2.40 Å and 6 Mo at 3.15 (×4) and 3.19 (×2) Å. A site of S is empty, and around it Mo–Mo is 3.17 Å, against 3.15 Å in the perfect sheet. The two sites are 2.39 Å apart.", "largest_moments_μB": ["Mo 0.31", "Mo 0.31", "Nb 0.16", "S 0.07"], "Bader_charges_e": ["Nb +1.61"], "one_electron_levels_in_the_gap_eV": {"HSE06": ["1.51: up, empty, 68% on Mo, 29% on S", "2.05: up, empty, 41% on Mo, 32% on S, 27% on Nb", "0.86: down, empty, 55% on Mo, 30% on S, 14% on Nb", "1.97: down, empty, 69% on Mo, 27% on S"], "r²SCAN+rVV10 with spin–orbit coupling": ["0.36: empty", "1.05: empty", "1.37: empty", "1.55: empty", "1.68: empty"]}, "nearest_atoms": ["Nb 0.00 -0.92 -0.08", "S 1.58 -1.79 1.52", "S -1.58 -1.79 1.52", "S 0.00 0.95 -1.59", "S 1.59 -1.85 -1.62", "S -1.59 -1.85 -1.62", "Mo -1.59 1.85 -0.09", "Mo 1.59 1.85 -0.09", "S 3.09 0.92 1.49", "S -3.09 0.92 1.50", "S -1.55 3.60 1.50", "S 1.55 3.60 1.50", "Mo 3.14 -0.88 -0.05", "Mo -3.14 -0.88 -0.05", "Mo 1.58 -3.64 -0.01", "Mo -1.58 -3.64 -0.01"]}, {"charge": -1, "method": "HSE06", "net_spin_μB": 0, "structure": "One Nb lies 0.06 Å sideways from a site of Mo, with 5 S at 2.42 (×3) and 2.43 (×2) Å and 6 Mo at 3.07 (×2), 3.14 (×2) and 3.21 (×2) Å. A site of S is empty, and around it Mo–Mo is 3.04 Å, against 3.15 Å in the perfect sheet. The two sites are 2.39 Å apart.", "Bader_charges_e": ["Nb +1.59"], "one_electron_levels_in_the_gap_eV": {"HSE06": ["0.02: filled, 48% on Mo, 39% on S, 13% on Nb", "0.23: filled, 59% on Mo, 32% on S, 9% on Nb", "2.09: empty, 69% on Mo, 26% on S"], "r²SCAN+rVV10 with spin–orbit coupling": ["0.06 (×2): filled", "0.20 (×2): filled", "1.55 (×2): empty"]}, "charge_correction_eV": 0.76, "nearest_atoms": ["Nb 0.00 -0.88 -0.10", "S 1.57 -1.80 1.51", "S -1.57 -1.80 1.51", "S 0.00 0.91 -1.71", "S 1.58 -1.87 -1.63", "S -1.59 -1.87 -1.63", "Mo -1.52 1.79 -0.13", "Mo 1.52 1.79 -0.13", "S 3.04 0.89 1.47", "S -3.04 0.89 1.47", "S -1.52 3.54 1.48", "S 1.52 3.54 1.48", "Mo 3.14 -0.92 -0.06", "Mo -3.14 -0.92 -0.06", "Mo 1.58 -3.67 -0.02", "Mo -1.58 -3.67 -0.02"]}], "run_times": ["r²SCAN+rVV10 single point in our DFT code (48 atoms): 16 s on 4 vCPUs (AMD EPYC).", "r²SCAN+rVV10 rough relaxations of the search, up to eight in turn, in our DFT code, 14 runs (47 atoms): 57 to 3,040 s each on 4 vCPUs (AMD EPYC, Intel Xeon).", "relaxations with a learned potential, and not DFT (47 atoms): 3 s on one shared H100.", "relaxations with the learned potential PET-MAD, and not DFT (47 atoms): 89 s on 16 vCPUs (AMD EPYC).", "r²SCAN+rVV10 single point in our DFT code, 6 runs (107 to 108 atoms): 25 to 81 s each on 16 vCPUs (AMD EPYC, Intel Xeon).", "r²SCAN+rVV10 relaxation in our DFT code, 9 runs (107 atoms): 47 to 132 s each on 16 vCPUs (AMD EPYC, Intel Xeon).", "HSE06 single point in our DFT code (108 atoms): 13 s on one H200.", "HSE06 relaxation in our DFT code, 5 runs (107 atoms): 94 to 351 s each on 16 vCPUs (AMD EPYC).", "HSE06 relaxation in our DFT code, 2 runs (107 atoms): 16 to 23 s each on one H100.", "HSE06 search for a lower electronic state in our DFT code, 3 runs (107 atoms): 29 to 40 s each on one H200.", "r²SCAN+rVV10 search for a lower electronic state in our DFT code, 5 runs (107 atoms): 144 to 304 s each on 16 vCPUs (AMD EPYC).", "screened hybrid single point in our DFT code (108 atoms): 22 s on one H200.", "screened hybrid single point with a search for a lower electronic state in our DFT code, 3 runs (107 atoms): 37 to 69 s each on one H200.", "rev-vdW-DF2 single point in our DFT code (108 atoms): 21 s on 16 vCPUs (AMD EPYC).", "rev-vdW-DF2 relaxation with a search for a lower electronic state in our DFT code, 4 runs (107 atoms): 58 to 241 s each on 16 vCPUs (AMD EPYC, Intel Xeon).", "r²SCAN+rVV10 spin–orbit single point in our DFT code (108 atoms): 10 s on one H200.", "r²SCAN+rVV10 spin–orbit single point with a search for a lower electronic state in our DFT code, 3 runs (107 atoms): 17 to 39 s each on one H200.", "HSE06 search for a lower electronic state in our DFT code (107 atoms): 31 s on one H100.", "screened hybrid single point with a search for a lower electronic state in our DFT code (107 atoms): 77 s on one H100.", "r²SCAN+rVV10 spin–orbit single point with a search for a lower electronic state in our DFT code (107 atoms): 31 s on one H100."]}